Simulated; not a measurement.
{"formula": "LaYGa2", "space_group": "Amm2", "property": "orbital make-up of the electronic states", "method": {"name": "r²SCAN, with Löwdin's projections of the states", "program": "our DFT code", "known_error": "In our tests on 61 crystals, our DFT code and VASP agreed within 0.05 eV on a centre and 1 point on a share nine times in ten, but another choice of orbitals often changes a share by 10 to 60% of itself, and typically moves a centre by 0.1 eV, or by 0.3 for an early metal's d and 0.7 for a metal's p."}, "notes": ["Our DFT code projects the states on free atoms' orbitals, made orthogonal by Löwdin's method, and our own script averages over energy, so counts and shares are approximate.", "A shell's centre is the mean energy of the middle 80% of its filled states, over all its element's atoms, and its marks are the means around their 10% and 90% points. Its count includes its share of the bonds, so a formally empty shell has one too.", "Energies are from the Fermi level, and states are counted down to −12 eV, or −17 for La 5d, Y 4d, Ga 4s and Ga 4p. A shell may have gaps between its marks, so its centre is a mean and needn't be a level. Weight in a distant band can pull a mark far out, and the centre too.", "Densities of states are of both spins, and are converged to about 5%, except beside narrow peaks and in dips. Those at the Fermi level are averaged over about 0.1 eV, so beside a steep edge they take in its tail.", "The rest of the states lies in shells that aren't named, such as most elements' outer s, or in no orbital, as between the atoms. Most metals' empty p shells aren't projected on, so their neighbours' counts and shares take in part of that weight.", "The d shells of La and Y are wide enough to take in part of the neighbours' states, so their weight in the filled states and at the Fermi level can be too high.", "The f shell of La is empty in the free atom, so its count is mixed in from other states, and its weight in the filled states and at the Fermi level depends much on the projection."], "structure": {"cell": {"a": 4.156, "b": 4.465, "c": 11.285}, "sites": [["La", "2a", 0, 0, 0], ["Y", "2b", 0.5, 0, 0.2732], ["Ga", "2a", 0, 0, 0.7169], ["Ga", "2b", 0.5, 0, 0.5758]], "relaxed_in": "r²SCAN", "starting_structure": "a calculated one from the Open Quantum Materials Database"}, "values": {"filled_shells": {"La 5d": {"electrons_per_atom": 2.1, "centre_eV": -1.53, "lower_mark_eV": -5.5, "upper_mark_eV": -0.3}, "La 4f": {"electrons_per_atom": 0.1, "centre_eV": -1.01, "lower_mark_eV": -3.7, "upper_mark_eV": -0.2}, "Y 4d": {"electrons_per_atom": 1.8, "centre_eV": -1.51, "lower_mark_eV": -5.7, "upper_mark_eV": -0.2}, "Ga 4s": {"electrons_per_atom": 1.1, "centre_eV": -5.99, "lower_mark_eV": -7.8, "upper_mark_eV": -3.2}, "Ga 4p": {"electrons_per_atom": 2.4, "centre_eV": -1.69, "lower_mark_eV": -5.7, "upper_mark_eV": -0.4}}, "states_at_the_fermi_level_per_eV_per_atom": 0.6, "mean_states_per_eV_per_atom_in_ranges_from_the_fermi_level": {"−1.5 to 0 eV": 0.94, "−0.3 to 0 eV": 0.67, "0 to 0.3 eV": 0.53, "0 to 1.5 eV": 0.63}, "shares_at_the_fermi_level_percent": {"La 5d": 35, "Y 4d": 31, "Ga 4p": 25, "La 4f": 2, "Ga 4s": 1, "the rest": 6}, "states_at_the_fermi_level_per_eV_per_atom_of_its_element": {"La 5d": 0.83, "La 4f": 0.049, "Y 4d": 0.75, "Ga 4s": 0.013, "Ga 4p": 0.29}}, "ground_state": {"method": "r²SCAN", "program": "our DFT code", "energy_above_hull_meV_per_atom": 20, "magnetic_order": "none"}, "notes_on_the_results": {"notes": ["Within 1.5 eV of the Fermi level the density of states, per eV and atom and averaged over about 0.1 eV, is highest (1.64) at −0.65 eV. It stays above half of that from −1.03 to −0.38 eV. Within 1.5 eV of the Fermi level it is lowest (0.46) at +1.25 eV."]}, "run_times": {"this_property": ["Our DFT code, r²SCAN single point with density of states (4 atoms, 9×9×9 k-mesh, 16×16×16 k-mesh for the density of states): 32 s on 16 vCPUs (AMD EPYC)."]}}